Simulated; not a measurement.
{"formula": "SrS", "space_group": "Fm-3m", "property": "relaxed structure and ground state", "method": {"name": "r²SCAN+rVV10", "program": "dft", "in_general": "The crystal is relaxed with density functional theory in a plane-wave PAW code, using r²SCAN+rVV10, with spin. That is r²SCAN, a meta-GGA functional, with the nonlocal rVV10 term for dispersion forces. DFT starts from a learned potential's guess (PET-MAD or PET-OMat) where that lies near the starting structure, and from the starting structure too where the guess goes far. A few collinear magnetic orders are tried wherever a moment survives, and the relaxation keeps the starting symmetry unless such an order lowers it. All this is at 0 K, for perfectly ordered crystals, without zero-point energy, spin–orbit coupling or a Hubbard U."}, "structure": {"cell": {"a": 6.017}, "sites": [["Sr", "4a", 0, 0, 0], ["S", "4b", 0.5, 0.5, 0.5]], "relaxed_in": "r²SCAN+rVV10", "starting_structure": "a measured one from the Crystallography Open Database", "before_relaxation": {"space_group": "Fm-3m", "cell": {"a": 6.019}, "sites": [["Sr", "4a", 0, 0, 0], ["S", "4b", 0.5, 0.5, 0.5]]}}, "values": {"volume_Å3_per_atom": 27.22, "density_g_per_cm3": 3.65, "formation_energy_eV_per_atom": -2.489, "cohesive_energy_eV_per_atom": 5.0, "band_gap_eV": 2.85, "least_direct_gap_eV": 3.33, "magnetic_order": "none"}, "measured": ["Measured at an unlisted temperature: a = 6.019 Å (Rutt et al., Chemical Communications, 2006; COD 7101265). The relaxed volume is 0.1% smaller."], "notes_on_the_results": {"notes": ["Relaxed SrS: space group Fm-3m, 2 atoms in the primitive cell, 27.22 Å³ per atom, 3.65 g/cm³", "Neighbours: Sr has 6 S at 3.01 Å [SrS₆ octahedron]. S has 6 Sr at 3.01 Å.", "Formation energy: −2.489 eV per atom, from fcc Sr (space group Fm-3m, ferromagnetic in r²SCAN+rVV10, unlike the real metal; the moments lower it by about 8 meV per atom) and orthorhombic S₈ (space group Fddd).", "Magnetism: no moments survive from a start with parallel spins.", "Band gap (r²SCAN+rVV10): 2.85 eV, indirect, from Γ to X. The least direct gap is 3.33 eV, at X."]}, "run_times": {"this_calculation": ["r²SCAN+rVV10 single point, 2 runs (2 atoms): 2 s (9×9×9 k-mesh) and 4 s (6×6×6 k-mesh, spin-polarised) on 4 vCPUs (Intel Xeon).", "r²SCAN+rVV10 relaxation (2 atoms, 6×6×6 k-mesh, 4 steps): 4 s on 4 vCPUs (Intel Xeon).", "r²SCAN+rVV10 single point with band energies, 2 runs (2 atoms, 6×6×6 k-mesh): 1 s (bands at 6 k-points) and 2 s (bands at 46 k-points) on 4 vCPUs (Intel Xeon).", "Together these used 52 vCPU-seconds."]}}